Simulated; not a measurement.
{"formula": "Y4GeTe2S", "space_group": "P2/m", "property": "plasma frequency and Fermi velocity", "method": {"name": "r²SCAN+rVV10", "program": "The DFT code and BoltzTraP2 26.3.1", "known_error": "In our tests on 28 metals, its plasma frequencies missed the measured ones by 13% in the median and were mostly too high, most of all in the magnets Fe and FeSn, at 1.7 and 2.6 times the measured."}, "notes": ["BoltzTraP2 interpolated the bands from 2006 irreducible k-points. The sums over the Fermi surface are at 300 K, without spin–orbit coupling. The plasma frequency is Drude's, unscreened. All electrons are taken to have one mean free path λ, which isn't calculated. Correlations that make electrons heavier are left out."], "structure": {"cell": {"a": 7.154, "b": 4.154, "c": 7.416, "beta": 108.95}, "sites": [["Y", "2m", 0.2621, 0, 0.7872], ["Y", "2n", 0.2379, 0.5, 0.2171], ["Ge", "1a", 0, 0, 0], ["Te", "1f", 0, 0.5, 0.5], ["Te", "1g", 0.5, 0, 0.5], ["S", "1e", 0.5, 0.5, 0]], "relaxed_in": "r²SCAN+rVV10", "starting_structure": "a calculated one from the Alexandria database"}, "values": {"plasma_frequency_eV": 3.37, "rms_fermi_velocity_1e5_m_per_s": 5.7, "resistivity_times_mean_free_path_1e-16_ohm_m2": 26.1, "lowest_plasma_frequency_eV": 2.45, "highest_plasma_frequency_eV": 4.03, "resistivity_times_mean_free_path_along_best_axis_1e-16_ohm_m2": 19.3, "resistivity_times_mean_free_path_along_worst_axis_1e-16_ohm_m2": 47.6}, "ground_state": {"method": "r²SCAN+rVV10", "program": "dft", "energy_above_hull_meV_per_atom": 14, "magnetic_order": "none"}, "notes_on_the_results": {"notes": ["The plasma frequency is 4.03 eV at 5° from a, 3.45 along b and 2.45 at 5° from the normal to the ab plane, with a root mean square of 3.37. On their own k-mesh, these sums have 0.35 states per eV and atom at the Fermi level.", "The resistivity times λ is 19.3 × 10⁻¹⁶ Ω m² at 5° from a, 23.7 along b and 47.6 at 5° from the normal to the ab plane, with a harmonic mean of 26.1."]}, "run_times": {"this_property": ["r²SCAN+rVV10 single point with band energies, 7 runs (8 atoms, 240 k-points): from 10 s (bands at 110 k-points) to 31 s (bands at 2,006 k-points) on 16 vCPUs (AMD EPYC), summing to 2.0 min.", "BoltzTraP2, band interpolation and Boltzmann transport, 4 runs (8 atoms, 3 bands): from 3 s (110 irreducible k-points) to 17 s (2,006 irreducible k-points) on 4 vCPUs (Intel Xeon), summing to 27 s.", "Together these used 34 vCPU-minutes."]}}